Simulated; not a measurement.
{"formula": "Ca4RhSb", "space_group": "C2/c", "property": "Mössbauer parameters", "of": {"nucleus": "121Sb"}, "method": {"name": "r²SCAN", "program": "dft", "known_error": "These runs use the DFT code's usual PAW data, as the ground state did."}, "notes": ["The parameters are for atoms at rest. Velocities are for the γ ray of 37.13 keV. The coupling is eQVzz, for the ground level's tabulated quadrupole moment Q of −543 mb (Stone, IAEA, INDC(NDS)-0833, 2021).", "The hyperfine field rests on the calculated magnetic order, leaves out its orbital and dipolar parts, and isn't given as a value. At Sb in Pd₂MnSb it was 15% too large (Phys. Rev. C 13, OSTI 7362589).", "Spin–orbit coupling is left out, which can move the gradients at and beside Sb. In our tests it moved some heavy elements' by next to nothing, and Bi's in Bi₂Se₃ by over half.", "The gradients are those of the magnetic state, whose order, uneven filling of the orbitals or slight distortion can give a site a gradient or an asymmetry that the structure's symmetry forbids."], "caution": "The crystal's structure or ground state is in some doubt; see the notes after the results.", "values": {"sites": {"Sb": {"isomer_shift_mm_per_s": 1.1, "quadrupole_coupling_mm_per_s": -3.4, "Vzz_1e21_V_per_m2": 7.76, "asymmetry": 0.02, "Vzz_axis": "at 55° to its shortest bond (to Ca)", "contact_hyperfine_field_T": null}}}, "structure": {"cell": {"a": 9.408, "b": 13.867, "c": 6.427, "beta": 119.88}, "sites": [["Ca", "8f", 0.1154, 0.1706, 0.0815], ["Ca", "8f", 0.2206, 0.4406, 0.3029], ["Rh", "4e", 0, 0.0016, 0.25], ["Sb", "4e", 0, 0.6332, 0.25]], "relaxed_in": "r²SCAN", "starting_structure": "a calculated one from the Alexandria database"}, "ground_state": {"method": "r²SCAN", "program": "dft", "energy_above_hull_meV_per_atom": 47, "magnetic_order": "ferromagnetic", "kind_of_order_is_decided_in_this_method": false}, "notes_on_the_results": {"notes": ["At Sb the calculation gives a contact hyperfine field of +1.8 T, counted as positive along the crystal's net spin moment.", "The isomer shift is against InSb, from the density at the nucleus by a straight line that is fitted to the measured shifts of 16 sites. How well it ranks similar crystals hasn't been tested.", "The remaining notes are on the crystal's structure and ground state.", "DFT often gives a metal weak moments that the real one lacks, so this one's may not be real."]}, "run_times": {"this_property": ["r²SCAN single point with electric field gradients (12 atoms, 540 k-points, spin-polarised): 4.3 min on 16 vCPUs (Intel Xeon).", "r²SCAN single point with electric field gradients on a coarser k-mesh as a check (12 atoms, 288 k-points, spin-polarised): 2.5 min on 16 vCPUs (Intel Xeon).", "Together these used 1.8 vCPU-hours."]}}